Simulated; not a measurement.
{"formula": "Co5Al6", "space_group": "Immm", "property": "relaxed structure and formation energy", "method": {"name": "r²SCAN", "program": "dft", "known_error": "On magnetic metals in our tests, it missed measured formation enthalpies by 0.08 eV per atom and volumes by 2% on average. Its competing phases and elements may have used one too. Put on one zero, their energies agreed within 0.13 meV per atom in nine of ten, but about one magnetic run in fifty ended in another state."}, "notes": ["A learned potential took the relaxation's first steps, and DFT finished it. No distortion of lower symmetry was looked for, except any that an order of spins or orbitals brings, so the crystal may be unstable against one.", "The hull is built from a list of measured and predicted phases of these elements, in the same method. Most of those were relaxed by a learned potential and then loosely by DFT, which in a few left the potential's cell as it was.", "In our tests the cohesive energies of 22 transition metals missed by 0.4 eV per atom on average, and a compound carries its elements' errors in proportion.", "The states at the Fermi level are averaged over about 0.1 eV.", "A label such as Co1 counts that element's sites, in the structure's order.", "The formation energy is relative to ferromagnetic fcc Co (lower in r²SCAN than its usual form) and fcc Al.", "Our list of phases has no other structure of this formula, so none was compared.", "r²SCAN puts the magnetic metals Cr, Fe and Co too low in energy beside many of their compounds, so one that has been made can seem unstable, most of all where that element is among its competing phases. In our tests, the formation energies of CoSb, Co₂P, Zr₂Co, HfCo₂, FeGe, FeSi and Cr₃Si lay about 0.1 to 0.2 eV per atom above measured ones, but those of Pt's alloys with Cr or Fe (CrPt₃, FePt, FePt₃ and Fe₃Pt) lay about as far below."], "caution": "Some of these results are doubtful; see the notes after them.", "structure": {"cell": {"a": 4.013, "b": 5.568, "c": 12.006}, "sites": [["Co", "2a", 0, 0, 0], ["Co", "4i", 0, 0, 0.3281], ["Co", "4j", 0.5, 0, 0.1626], ["Al", "4h", 0, 0.238, 0.5], ["Al", "8l", 0, 0.2557, 0.1639]], "relaxed_in": "r²SCAN", "before_relaxation": {"source": "a calculated one from the Alexandria database", "space_group": "Immm", "cell": {"a": 4.045, "b": 5.6, "c": 12.116}, "sites": [["Co", "2a", 0, 0, 0], ["Co", "4i", 0, 0, 0.3277], ["Co", "4j", 0.5, 0, 0.1621], ["Al", "4h", 0, 0.2367, 0.5], ["Al", "8l", 0, 0.2565, 0.1636]]}}, "values": {"formation_energy_eV_per_atom": -0.463, "energy_above_hull_meV_per_atom": 47, "cohesive_energy_eV_per_atom": 4.57, "band_gap_eV": 0.0, "states_at_fermi_level_per_eV_per_atom": 0.31, "unenhanced_sommerfeld_coefficient_mJ_per_K2_per_mol_of_atoms": 0.74, "density_g_per_cm3": 5.65, "volume_Å3_per_atom": 12.19, "magnetic_order": "antiferromagnetic", "kind_of_order_is_decided_in_this_method": false, "net_moment_μB_per_formula_unit": 0.0, "dimensions_of_bonding": 3, "is_polar": false, "nearest_neighbours_Å": {"Co–Al": 2.43}, "neighbours": {"Co1": "8 Al (4 at 2.43 and 4 at 2.48 Å) and 4 Co at 2.80 Å [distorted cuboctahedron]", "Co2": "8 Al (6 at 2.43 and 2 at 2.45 Å) and 4 Co (2 at 2.79 and 2 at 2.82 Å) [distorted anticuboctahedron]", "Co3": "8 Al (2 at 2.44, 4 at 2.46 and 2 at 2.49 Å) and 6 Co (2 at 2.79, 2 at 2.80 and 2 at 2.82 Å)", "Al1": "6 Co (2 at 2.44, 2 at 2.45 and 2 at 2.48 Å) and 5 Al (1 at 2.65 and 4 at 2.81 Å)", "Al2": "7 Co (4 at 2.43, 2 at 2.46 and 1 at 2.49 Å) and 6 Al at 2.72 to 2.88 Å"}, "lowest_mixture_of_other_formulas": [{"formula": "CoAl", "space_group": "Pm-3m", "share_of_atoms": 0.788, "formation_energy_eV_per_atom": -0.537, "structure_is_from": "the Materials Project"}, {"formula": "Co2Al5", "space_group": "P6_3/mmc", "share_of_atoms": 0.212, "formation_energy_eV_per_atom": -0.408, "structure_is_from": "the Materials Project"}], "energy_above_that_mixture_meV_per_atom": 47}, "notes_on_the_results": {"notes": ["The relaxed crystal is itself among the listed phases, one from Alexandria.", "The magnetic order is undecided, since the lowest states are too close to rank with confidence. DFT often gives a metal weak moments that the real one lacks, so this one's may not be real."]}, "run_times": {"relaxation_and_ground_state": ["The learned potential PET-OMat, first guess at the structure, which DFT may not use (11 atoms): 8 s on 4 vCPUs (Intel Xeon).", "r²SCAN single point (11 atoms, 64 k-points, spin-polarised): 48 s on 4 vCPUs (Intel Xeon 6975P-C).", "r²SCAN relaxation (11 atoms, 320 k-points, spin-polarised, 6 steps): 23 s on 16 vCPUs (Intel Xeon 6975P-C).", "r²SCAN relaxation (22 atoms, 180 k-points, spin-polarised, 5 steps): 5 s on one H100 GPU.", "r²SCAN single point, 11 runs: from 8 s (11 atoms, 243 k-points, spin-polarised, light settings) to 56 s (22 atoms, 200 k-points, spin-polarised, light settings) on 4 vCPUs, summing to 5.3 min.", "r²SCAN single point, 3 runs (spin-polarised): from 3 s (11 atoms, 800 k-points) to 4 s (22 atoms, 400 k-points) on one H100 GPU, summing to 10 s.", "r²SCAN single point with band energies (22 atoms, 400 k-points, bands at 239 k-points, spin-polarised): 65 s on 16 vCPUs (Intel Xeon).", "Together these used 48 vCPU-minutes and 15 s of an H100."]}}